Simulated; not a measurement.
{"formula": "MgMn3CrO8", "space_group": "Cm", "property": "effective masses", "method": {"name": "r²SCAN+U without spin–orbit coupling or phonons, as the bare bands' conductivity masses, averaged over each edge's carriers at 300 K", "program": "The DFT code and BoltzTraP2 26.3.1", "known_error": "We have no test on magnets, whose masses depend strongly on the functional and the U."}, "notes": ["A carrier's mass is the harmonic mean over directions.", "The distance to the next band is the least at one k-point, among the states within 0.1 eV of the edge.", "The moments are held in their order, which a real crystal may have lost at 300 K. Another order, even of nearly the same energy, can halve or double a heavy mass.", "Values are capped at 50 mₑ. A heavier mass is only rough, and the interpolation's noise can make it far too light.", "These masses can depend strongly on the U, and with the same U two codes differed by a quarter in one of our tests. Real carriers in such a crystal may hop as small polarons, which are left out.", "The remaining notes are on the crystal's structure and ground state.", "In our tests on oxides, the gap in r²SCAN with a U missed measured ones by 0.5 eV on average, and was about as often too wide as too narrow.", "r²SCAN+U can choose the wrong magnetic order, or give one to a crystal that really has none."], "caution": "Some of these results are doubtful; see the notes after them.", "structure": {"cell": {"a": 10.148, "b": 5.749, "c": 5.814, "beta": 123.03}, "sites": [["Mg", "2a", 0, 0, 0], ["Mn", "2a", 0.3842, 0, 0.1288], ["Mn", "4b", 0.1314, 0.2557, 0.6225], ["Cr", "2a", 0.3836, 0, 0.6217], ["O", "2a", 0.1268, 0, 0.838], ["O", "2a", 0.1464, 0, 0.4118], ["O", "2a", 0.6156, 0, 0.8245], ["O", "2a", 0.6452, 0, 0.4271], ["O", "4b", 0.3618, 0.2271, 0.8609], ["O", "4b", 0.4125, 0.2239, 0.3963]], "relaxed_in": "r²SCAN+U (U = 1.7 eV on Mn and 1 eV on Cr)", "starting_structure": "a calculated one from the Materials Project"}, "values": {"electron_mass_mₑ": 2.6, "electron_masses_by_direction_mₑ": {"along b": 1.8, "at 22° from the normal to the ab plane": 2.2, "at 2° from [10−1]": 7.5}, "electron_density_of_states_mass_mₑ": 3.0, "effective_density_of_conduction_states_at_300_K_per_cm3": 1.3e+20, "distance_to_the_next_conduction_band_of_its_spin_eV": 0.1, "hole_mass_mₑ": 2.8, "hole_masses_by_direction_mₑ": {"at 21° from the normal to the ab plane": 1.2, "along b": 4.6, "along [10−1]": "over 50"}, "hole_density_of_states_mass_mₑ": 4.3, "effective_density_of_valence_states_at_300_K_per_cm3": 2.3e+20, "distance_to_the_next_valence_band_of_its_spin_eV": 0.96}, "ground_state": {"method": "r²SCAN+U", "program": "dft", "energy_above_hull_meV_per_atom": 47, "magnetic_order": "antiferromagnetic"}, "notes_on_the_results": {"notes": ["Holes: 1.18 mₑ at 21° from the normal to the ab plane, 4.57 along b and 390 along [10−1], with a harmonic mean of 2.80. Their density-of-states mass, with all bands and valleys, is 4.35 mₑ. At the edge's own wavevector, the next band of its spin lies 1.16 eV lower. Among the states within 0.1 eV of the edge, that vertical distance falls to about 0.96 eV.", "The gap of these bands, 1.01 eV, is well under HSE06's, 2.33, but HSE06 can overstate the gaps of such compounds, so either may be the nearer.", "The magnetic cell is twice as large as the crystal's primitive cell. That folds the bands, so the next band can be the same one, brought from another wavevector.", "The remaining notes are on the crystal's structure and ground state.", "Learned potentials relaxed some other structures of this formula and put them higher, and DFT didn't calculate them, so one may still be lower."]}, "run_times": {"this_property": ["r²SCAN+U single point with band energies, 5 runs (26 atoms, 160 k-points, spin-polarised): from 51 s (bands at 57 k-points) to 2.7 min (bands at 320 k-points) on 16 vCPUs (AMD EPYC), summing to 11 min.", "BoltzTraP2, band interpolation and Boltzmann transport (26 atoms, 8 bands, 575 irreducible k-points): 6 s on 4 vCPUs (Intel Xeon).", "Together these used 2.8 vCPU-hours."]}}